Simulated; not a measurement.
{"formula": "KBaUO4", "space_group": "I4mm", "property": "band gap", "method": {"name": "HSE06, without phonons or spin–orbit coupling", "program": "dft", "known_error": "We have no test on such magnets, and in our tests on four magnetic dioxides of actinides HSE06 missed the measured gap by 0.3 eV on average."}, "notes": ["Whether the gap is direct is judged in the zone of the magnetic cell, which is twice as large as the crystal's primitive cell and folds its bands.", "Spin–orbit coupling, which is left out, splits a partly filled f shell, and may change this gap markedly.", "The remaining notes are on the crystal's structure and ground state.", "The ground state's moments on uranium are the spins alone, without the orbital moments that spin–orbit coupling brings. The real moments on uranium, and their order, may be quite different, or they may vanish.", "r²SCAN+U can choose the wrong magnetic order, or give one to a crystal that really has none."], "structure": {"cell": {"a": 4.391, "c": 13.302}, "sites": [["K", "2a", 0, 0, 0], ["Ba", "2a", 0, 0, 0.2983], ["U", "2a", 0, 0, 0.645], ["O", "2a", 0, 0, 0.4913], ["O", "2a", 0, 0, 0.801], ["O", "4b", 0, 0.5, 0.1559]], "relaxed_in": "r²SCAN+U (U = 1 eV on uranium)", "starting_structure": "a calculated one from the Alexandria database"}, "values": {"band_gap_eV": 3.67, "gap_type": "indirect, but nearly direct", "least_direct_gap_eV": 3.7, "band_gap_with_spin_orbit_eV": null, "sizes_of_the_largest_moments_within_atomic_spheres_μB": {"U": 0.84}}, "ground_state": {"method": "r²SCAN+U", "program": "dft", "energy_above_hull_meV_per_atom": 0, "band_gap_eV": 2.37, "band_gap_with_spin_orbit_eV": 1.97, "magnetic_order": "antiferromagnetic"}, "notes_on_the_results": {"notes": ["HSE06 with spin–orbit coupling isn't set up here for magnets. The change that the coupling makes in r²SCAN+U would leave a gap of 3.26 eV, but what it does to this partly filled shell there needn't hold in HSE06."]}, "run_times": {"this_property": ["HSE06 single point with band energies, 2 runs (14 atoms, 36 k-points, bands at 3 k-points, spin-polarised): 2.5 to 4.1 min each on 16 vCPUs (Intel Xeon).", "PBEsol+U single point, 2 runs (14 atoms, 3×3×3 k-mesh, spin-polarised): 19 to 20 s each on 4 vCPUs (Intel Xeon).", "PBEsol+U search for the lowest filling of the orbitals (14 atoms, 3×3×3 k-mesh, spin-polarised, light settings): 21 s on 4 vCPUs (Intel Xeon).", "Together these used 1.8 vCPU-hours."]}}